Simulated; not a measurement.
{"conductor": "Rh (fcc)", "boundary": "Σ9 (114)[1-10] symmetric tilt boundary", "disorientation_deg": 38.9, "guest": "W", "series": ["The resistance that guests add to the Σ9 (114)[1-10] symmetric tilt boundary of Rh (fcc)", "The resistance that W adds to conductors' grain boundaries"], "method": "Landauer transmission at zero bias between two semi-infinite perfect crystals, from plane-wave PAW DFT in our DFT code, in r²SCAN, PBEsol and LAK (the meta-GGA of Lebeda, Aschebrock and Kümmel), all on one structure. The junction's potential comes from a slab of 120 atoms, with about 15 Å or more of each crystal, k-points that span 38 Å or more, a Gaussian smearing of 0.1 eV and no search for lower electronic states. Each crystal's potential comes from a bulk run of its own. The plane waves fade out smoothly around 450 eV in r²SCAN, 360 eV in PBEsol and 570 eV in LAK. The conductance per area, G, is averaged over the electrons' energies at 300 K, with the atoms at rest, and is summed over 521 inequivalent k-points in r²SCAN, which the program refined. With G₁ and G₂ the perfect crystals' ballistic conductances, the specific resistance is 1/G − (1/G₁ + 1/G₂)/2, a formula that takes the arriving electrons' directions to be randomised. 1 fΩ m² is 10⁻¹⁵ Ω m². Those sizes and methods are of the cell with 3.26 guests per nm². The clean boundary has the same cutoffs, in its own repeat.", "structure_found_by": "The clean boundary is flat, ordered and at 0 K. 1,774 trials on interatomic potentials, ranked by the learned potential PET-MAD, proposed its forms. r²SCAN relaxed the best in a periodic bicrystal, whose boundaries are about 12 Å apart, and this is the lowest that ended soundly, or the simplest that ties with it. It was then set between two perfect crystals at r²SCAN's lattice, which were held at the offset of that bicrystal's grains, and r²SCAN relaxed the 24 Å between them again, in a slab with about 7 Å or more of each. At 0.82 guests per nm², a learned potential proposed the guest's sites, r²SCAN relaxed 7 of them, and the lowest sound one was taken. Each denser cell starts from that site in a smaller repeat, with no new search, so it needn't be the lowest form at its coverage, and whether it would form wasn't calculated. Every cell was relaxed as a bicrystal with guests at one of its two boundaries, whose grains could part and slide, and then between perfect crystals as the clean one was. The guests are an ordered array, and not a random one. The dilute guest had no moment over 0.1 μB, so no cell has spin.", "tests": "On 15 ordered grain boundaries in 11 conductors, 25 Å of each crystal in the slab changed the resistance by at most 0.5%. Relaxing a region about 10 Å thicker around each of those boundaries changed its resistance by at most 2%. As a second code, SIESTA with TBtrans repeated 200 of our smaller ordered boundaries in PBEsol, on the same structures and by the same formula. Of those, 95 had a guest, and 183 were drawn at random. It gave no result on 2 more. Our DFT code's whole resistance differed from SIESTA's by a median 1.3%, and by at most 20%. In seven null tests, in which the guest was the host's own atom in a shaken supercell, the resistance came within 1.5% of the clean boundary's, and our margin for a real change is twice that. Without the refined run, what the guests add in the main method moved by a median 0.2% of the clean boundary's resistance, and by at most 3%, in 51 cells of 19 cases. A null test at copper's coherent twin was then 3.6% off, so without that run the margin is 7% at a boundary that reflects under a tenth.", "lab_check": "We found no usable measurement of what a known amount of an impurity adds to a boundary's resistance. On elemental metals' clean boundaries this method missed its lab check, as in earlier studies, since real polycrystals resisted up to several times as much.", "the_dilute_site": {"about": "In r²SCAN, PBEsol and RPBE, on r²SCAN's structures, scaled to each method's lattice, at a fixed length and at 0 K. A negative energy favours the boundary over the guest's lowest site in the bulk. In 20 tests, twice the area moved such an energy by about 0.04 eV on average (3 to 6% of the mean size), and by 0.2 eV at most. The lab check above isn't of these energies.", "sort": "in place of Rh", "distance_from_the_boundary's_plane_A": 1.05, "segregation_energy_eV": {"r²SCAN": -0.18, "PBEsol": -0.19, "RPBE": -0.14}}, "by_coverage": [{"guests_per_nm2": 0.82, "guests'_spacing_along_their_rows_and_between_those_A": [10.7, 11.3], "doubts": ["Some of these results are doubtful; see the notes after them."], "results": {"r²SCAN": {"specific_resistance_fOhm_m2": 0.432, "conductance_per_fOhm_m2": 1.172, "perfect_crystal's_ballistic_conductance_per_fOhm_m2": 2.37, "percent_of_channels_reflected": 50.6, "program's_estimate_of_the_k_sum's_error_in_the_conductance_percent": 0.8}, "PBEsol": {"specific_resistance_fOhm_m2": 0.442, "conductance_per_fOhm_m2": 1.154, "perfect_crystal's_ballistic_conductance_per_fOhm_m2": 2.36, "percent_of_channels_reflected": 51.0, "program's_estimate_of_the_k_sum's_error_in_the_conductance_percent": 0.9}, "LAK": {"specific_resistance_fOhm_m2": 0.422, "conductance_per_fOhm_m2": 1.191, "perfect_crystal's_ballistic_conductance_per_fOhm_m2": 2.39, "percent_of_channels_reflected": 50.2, "program's_estimate_of_the_k_sum's_error_in_the_conductance_percent": 0.8}}, "clean_boundary's_specific_resistance_fOhm_m2": {"r²SCAN": 0.41, "PBEsol": 0.419, "LAK": 0.399}, "added_resistance_fOhm_m2": {"r²SCAN": 0.022, "PBEsol": 0.023, "LAK": 0.023}, "added_as_percent_of_the_clean": {"r²SCAN": 5, "PBEsol": 6, "LAK": 6}, "agreement": "All 3 methods with a value have it raise the resistance, by 5% to 6%.", "in_r²SCAN": {"guest's_neighbours_within_1.25_times_its_shortest_bonds_A": {"Rh": [2.55, 2.57, 2.57, 2.67, 2.67, 2.68, 2.68, 2.75, 2.75, 2.82, 2.86, 2.86]}, "widening_over_the_clean_boundary_A": 0.01, "grains'_slide_from_the_start_A": 0.02, "largest_change_in_a_distance_under_3.5_A_from_the_start_A": 0.01, "guest's_Bader_charge_e": 1.18}, "notes_on_the_results": {"doubts": ["In r²SCAN and PBEsol and LAK this cell or the clean one lacks the second, refined self-consistent run, so their difference is less sure."]}}, {"guests_per_nm2": 3.26, "guests'_spacing_along_their_rows_and_between_those_A": [2.7, 11.4], "doubts": ["Some of these results are doubtful; see the notes after them."], "results": {"r²SCAN": {"specific_resistance_fOhm_m2": 0.51, "conductance_per_fOhm_m2": 1.072, "perfect_crystal's_ballistic_conductance_per_fOhm_m2": 2.37, "percent_of_channels_reflected": 54.7, "program's_estimate_of_the_k_sum's_error_in_the_conductance_percent": 0.8}, "PBEsol": {"specific_resistance_fOhm_m2": 0.52, "conductance_per_fOhm_m2": 1.059, "perfect_crystal's_ballistic_conductance_per_fOhm_m2": 2.36, "percent_of_channels_reflected": 55.0, "program's_estimate_of_the_k_sum's_error_in_the_conductance_percent": 0.9}, "LAK": {"specific_resistance_fOhm_m2": 0.502, "conductance_per_fOhm_m2": 1.086, "perfect_crystal's_ballistic_conductance_per_fOhm_m2": 2.39, "percent_of_channels_reflected": 54.5, "program's_estimate_of_the_k_sum's_error_in_the_conductance_percent": 0.8}}, "clean_boundary's_specific_resistance_fOhm_m2": {"r²SCAN": 0.41, "PBEsol": 0.419, "LAK": 0.399}, "added_resistance_fOhm_m2": {"r²SCAN": 0.101, "PBEsol": 0.101, "LAK": 0.103}, "added_as_percent_of_the_clean": {"r²SCAN": 25, "PBEsol": 24, "LAK": 26}, "agreement": "All 3 methods with a value have it raise the resistance, by 24% to 26%.", "in_r²SCAN": {"guest's_neighbours_within_1.25_times_its_shortest_bonds_A": {"Rh": [2.54, 2.59, 2.59, 2.68, 2.68, 2.74, 2.81, 2.81, 2.82, 2.82], "W": [2.69, 2.69]}, "widening_over_the_clean_boundary_A": 0.06, "grains'_slide_from_the_start_A": 0.19, "largest_change_in_a_distance_under_3.5_A_from_the_start_A": 0.26, "guest's_Bader_charge_e": 0.99}, "notes_on_the_results": {"doubts": ["In r²SCAN and PBEsol and LAK this cell or the clean one lacks the second, refined self-consistent run, so their difference is less sure."]}}], "the_boundary": {"about": "In r²SCAN, for the clean boundary in the periodic bicrystal. A bond joins atoms within 3.24 Å. An atom is disturbed if its neighbours lie, as a root mean square, over a tenth of the shortest bond from their places in either grain.", "lattice_constants_A": [3.801, 3.801, 3.801], "energy_J_m2": 1.258, "excess_volume_A3_per_A2": 0.16, "repeat's_area_A2": 30.6, "the_boundary's_plane_is": "a glide plane", "disturbed_atoms_per_nm2": 45.7, "net_bonds_missing_per_nm2": 6.5, "shortest_distances_A": {"bicrystal": {"Rh–Rh": 2.57}, "bulk": {"Rh–Rh": 2.69}}}, "structure_at_3.26_guests_per_nm2": {"guest's_place_among_the_atoms_between_counted_from_0": 24, "repeat_in_the_plane_A": [[2.6874, 0.0, 0.0], [0.0, 11.4019, 0.0]], "lower_crystal": {"fills_the_heights_below_A": 0.08, "vectors_A": [[-2.6874, 0.0, 0.0], [0.0, -11.4019, 0.0], [1.3437, -4.4341, 0.4479]], "atoms_A": [["Rh", 2.016, 2.848, 6.127]]}, "atoms_between_A": [["Rh", 0.672, 3.479, 0.295], ["Rh", 2.016, 10.449, 0.766], ["Rh", 0.672, 6.014, 1.188], ["Rh", 2.016, 1.58, 1.649], ["Rh", 0.672, 8.551, 2.109], ["Rh", 2.016, 4.106, 2.52], ["Rh", 0.672, 11.096, 3.019], ["Rh", 2.016, 6.637, 3.416], ["Rh", 0.672, 2.211, 3.89], ["Rh", 2.016, 9.191, 4.338], ["Rh", 0.672, 4.728, 4.744], ["Rh", 2.016, 0.335, 5.29], ["Rh", 0.672, 7.271, 5.643], ["Rh", 2.016, 2.819, 6.149], ["Rh", 0.672, 9.84, 6.56], ["Rh", 2.016, 5.343, 6.944], ["Rh", 0.672, 0.953, 7.598], ["Rh", 2.016, 7.955, 7.849], ["Rh", 0.672, 3.436, 8.377], ["Rh", 2.016, 10.499, 8.935], ["Rh", 0.672, 6.015, 9.048], ["Rh", 0.672, 8.505, 10.066], ["Rh", 2.016, 1.552, 10.099], ["Rh", 2.016, 4.297, 10.482], ["W", 0.672, 10.765, 11.235], ["Rh", 0.672, 6.404, 11.567], ["Rh", 0.672, 3.074, 12.308], ["Rh", 2.016, 8.57, 12.391], ["Rh", 2.016, 0.899, 12.835], ["Rh", 2.016, 5.375, 13.49], ["Rh", 0.672, 10.253, 13.922], ["Rh", 2.016, 3.043, 14.571], ["Rh", 0.672, 7.508, 14.651], ["Rh", 2.016, 0.576, 15.424], ["Rh", 0.672, 4.996, 15.772], ["Rh", 2.016, 9.363, 16.123], ["Rh", 0.672, 2.441, 16.739], ["Rh", 2.016, 6.882, 17.023], ["Rh", 0.672, 11.266, 17.566], ["Rh", 2.016, 4.354, 18.021], ["Rh", 0.672, 8.761, 18.404], ["Rh", 2.016, 1.784, 18.933], ["Rh", 0.672, 6.251, 19.308], ["Rh", 2.016, 10.656, 19.791], ["Rh", 0.672, 3.696, 20.243], ["Rh", 2.016, 8.135, 20.658], ["Rh", 0.672, 1.15, 21.151], ["Rh", 2.016, 5.6, 21.558], ["Rh", 0.672, 10.02, 22.028], ["Rh", 2.016, 3.056, 22.474], ["Rh", 0.672, 7.491, 22.908], ["Rh", 2.016, 0.515, 23.376], ["Rh", 0.672, 4.953, 23.803], ["Rh", 2.016, 9.382, 24.261]], "upper_crystal": {"fills_the_heights_above_A": 24.485, "vectors_A": [[2.6874, 0.0, 0.0], [0.0, 11.4019, 0.0], [-1.3437, 4.4341, 0.4479]], "atoms_A": [["Rh", 0.672, 8.746, 18.438]]}}, "run_times": ["r²SCAN relaxation between two leads, in our DFT code (86 atoms): 10 s on one H200.", "r²SCAN relaxation of a bicrystal and its third vector, in our DFT code, 2 runs (216 atoms): 97 to 402 s each on 32 vCPUs (AMD EPYC).", "r²SCAN relaxation between two leads, in our DFT code, in which at least one calculation stopped for want of memory: 430 s on 32 vCPUs (Intel Xeon).", "r²SCAN relaxation between two leads, in our DFT code (344 atoms): 67 s on one H100.", "r²SCAN transmission in our DFT code (480 atoms): 1,256 s on one H100.", "PBEsol transmission in our DFT code (480 atoms): 1,176 s on one H100.", "LAK transmission in our DFT code (480 atoms): 3,757 s on one H100.", "r²SCAN transmission in our DFT code, 2 runs (120 atoms): 892 to 2,294 s each on 32 vCPUs (AMD EPYC 9755, Intel Xeon).", "PBEsol transmission in our DFT code, 2 runs (120 atoms): 817 to 1,088 s each on 32 vCPUs (AMD EPYC, AMD EPYC 9755).", "LAK transmission in our DFT code, 2 runs (120 atoms): 1,144 to 2,085 s each on 32 vCPUs (AMD EPYC 9755, Intel Xeon).", "r²SCAN relaxation of a bicrystal and its third vector, in our DFT code, 2 runs (54 atoms): 46 to 97 s each on 16 vCPUs (AMD EPYC, Intel Xeon).", "r²SCAN relaxation between two leads, in our DFT code (86 atoms): 163 s on 32 vCPUs (AMD EPYC)."]}